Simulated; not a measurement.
{"formula": "FeF3", "space_group": "R-3c", "property": "magnetic ground state among collinear orders", "method": {"name": "r²SCAN+U (U = 2.5 eV on Fe)", "program": "dft", "known_error": "On oxides and halides with a U in our tests, it told rightly whether a magnet has a net moment or is an antiferromagnet in 158 of 184, missed measured ordered moments by 0.3 μB on average, and gave an order to 10 of 11 that really have none."}, "notes": ["The moments are spins alone, and a site's is that within a sphere whose radius is about 0.4 of its atom's shortest bond.", "In our tests on five chlorides and bromides, the gap in r²SCAN with a U was up to 1.5 eV too narrow. We have tested no fluoride, whose gap may be several eV too narrow."], "caution": "Some of these results are doubtful; see the notes after them.", "values": {"magnetic_order": "antiferromagnetic", "kind_of_order_is_decided_in_this_method": true, "net_moment_μB_per_formula_unit": 0.0, "site_moments_μB": {"Fe": [4.08, -4.08]}, "list_of_orders": [{"order": "the ground state's order (spins opposed in all of the Fe–Fe pairs at 3.69 Å and none at 5.07 Å)", "energy_meV_per_magnetic_atom": -128}, {"order": "spins opposed in 2/3 of the Fe–Fe pairs at 3.69 Å and 2/3 at 5.07 Å", "energy_meV_per_magnetic_atom": -87}, {"order": "spins opposed in half of the Fe–Fe pairs at 3.69 Å and none at 5.07 Å", "energy_meV_per_magnetic_atom": -67}, {"order": "spins opposed in half of the Fe–Fe pairs at 3.69 Å and 2/3 at 5.07 Å", "energy_meV_per_magnetic_atom": -67}, {"order": "parallel spins", "energy_meV_per_magnetic_atom": 0}]}, "structure": {"cell": {"a": 5.147, "c": 13.417}, "sites": [["Fe", "6b", 0, 0, 0], ["F", "18e", 0.3977, 0, 0.25]], "relaxed_in": "r²SCAN+U (U = 2.5 eV on Fe)", "starting_structure": "a measured one from the Crystallography Open Database"}, "measured": ["The measured magnetic order is antiferromagnetic, slightly canted (quoted by Napijalo et al., 1976).", "A real order can be non-collinear, or repeat over a longer distance than any of the few arrangements that are calculated."], "ground_state": {"method": "r²SCAN+U", "program": "dft", "energy_above_hull_meV_per_atom": 0}, "notes_on_the_results": {"notes": ["By their coarse meshes of k-points, the list's energies can be several meV off.", "Spins are opposed in all of the Fe–Fe pairs at 3.72 Å and in none at 5.15 Å. The spins form alternating (001) layers, 2.2 Å apart. The pairs that F bridges at over 140° are Fe–F–Fe at 3.72 Å (148°), all opposed.", "This is the lowest state found from seven collinear starts. The list's distances and energies, per Fe, are from rougher runs with fewer k-points, on the structure relaxed from parallel spins. With the two compared states relaxed and with the full k-points, this state lies 135 meV per Fe below parallel spins. The list leaves out further states, from −44 up."]}}